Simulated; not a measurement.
{"formula": "C18H15BrF3NO", "space_group": "P1", "property": "band gap", "method": {"name": "HSE06, without phonons or spin–orbit coupling, but for the values that name the coupling", "program": "dft", "known_error": "In our tests on crystals of molecules or rare-gas atoms, HSE06's gap was 2 to 4.6 eV narrower than our G₀W₀'s and 3.8 narrower than one measured band gap, though 0.3 above one edge of absorption."}, "notes": ["Coordinates of k are in the reciprocal axes of the conventional cell."], "structure": {"cell": {"a": 4.945, "b": 8.098, "c": 10.236, "alpha": 101.13, "beta": 101.77, "gamma": 90.75}, "sites": [["C", "1a", 0, 0, 0], ["C", "1a", 0.0109, 0.6832, 0.7278], ["C", "1a", 0.0191, 0.0409, 0.1403], ["C", "1a", 0.0486, 0.6239, 0.5833], ["C", "1a", 0.0877, 0.9942, 0.7259], ["C", "1a", 0.1769, 0.8503, 0.7936], ["C", "1a", 0.1896, 0.8963, 0.9458], ["C", "1a", 0.2273, 0.9782, 0.2276], ["C", "1a", 0.3966, 0.833, 0.0344], ["C", "1a", 0.4158, 0.8734, 0.1742], ["C", "1a", 0.5112, 0.3666, 0.1356], ["C", "1a", 0.5622, 0.4097, 0.2767], ["C", "1a", 0.6848, 0.436, 0.0675], ["C", "1a", 0.7842, 0.5213, 0.3483], ["C", "1a", 0.8089, 0.1461, 0.5649], ["C", "1a", 0.8651, -0.0034, 0.6283], ["C", "1a", 0.9078, 0.5457, 0.1366], ["C", "1a", 0.9582, 0.5882, 0.2777], ["H", "1a", 0.0407, 0.6, 0.0822], ["H", "1a", 0.091, 0.5875, 0.7856], ["H", "1a", 0.1297, 0.6751, 0.3323], ["H", "1a", 0.2232, 0.1075, 0.7624], ["H", "1a", 0.2428, 0.0116, 0.3367], ["H", "1a", 0.3903, 0.8299, 0.7813], ["H", "1a", 0.3383, 0.2803, 0.0805], ["H", "1a", 0.4267, 0.358, 0.3315], ["H", "1a", 0.5466, 0.7535, -0.0066], ["H", "1a", 0.5808, 0.8247, 0.2412], ["H", "1a", 0.6334, 0.5694, 0.5244], ["H", "1a", 0.7148, 0.8912, 0.5857], ["H", "1a", 0.7922, 0.693, 0.7316], ["H", "1a", 0.8379, 0.0509, 0.9328], ["H", "1a", 0.8712, 0.1221, 0.1811], ["O", "1a", 0.2797, 0.6256, 0.5557], ["N", "1a", 0.8126, 0.5711, 0.49], ["Br", "1a", 0.6125, 0.3825, 0.8737], ["F", "1a", 0.5509, 0.2002, 0.5686], ["F", "1a", 0.8203, 0.1109, 0.4313], ["F", "1a", 0.9878, 0.2783, 0.6241]], "relaxed_in": "r²SCAN+rVV10", "starting_structure": "a measured one from the Crystallography Open Database"}, "values": {"band_gap_eV": 4.53, "gap_type": "direct", "valence_top_at": "Γ", "conduction_bottom_at": "Γ", "least_direct_gap_eV": 4.53, "band_gap_with_spin_orbit_eV": 4.53}, "ground_state": {"method": "r²SCAN+rVV10", "program": "dft", "energy_above_hull_meV_per_atom": 237, "band_gap_eV": 3.71, "magnetic_order": "none"}, "notes_on_the_results": {"notes": ["The valence bands are as high at the zone-boundary point k = (0, 0.5, 0), to within 0.01 eV.", "Spin–orbit coupling doesn't change the gap in r²SCAN on this structure, and so is taken not to change HSE06's.", "The remaining notes are on the crystal's structure and ground state.", "Its volume ends 6% smaller than in the measured structure from which it began. The calculation leaves out thermal and zero-point expansion."]}, "run_times": {"this_property": ["HSE06 single point with band energies (39 atoms, 16 k-points, bands at 5 k-points): 31 s on 16 vCPUs (AMD EPYC).", "r²SCAN single point, 2 runs (39 atoms): 10 s (30 k-points) and 18 s (96 k-points) on 16 vCPUs (AMD EPYC).", "r²SCAN single point with band energies, 2 runs (39 atoms, 30 k-points): 14 s (bands at 29 k-points) and 17 s (bands at 130 k-points) on 16 vCPUs (AMD EPYC).", "r²SCAN+SOC single point with band energies (39 atoms, 30 k-points, with a search for the band edges over many further k-points): 99 s on 16 vCPUs (AMD EPYC).", "Together these used 50 vCPU-minutes.", "Of these, the runs added for a study of the band edges with spin–orbit coupling (methods run: r²SCAN, r²SCAN+SOC) used 42 vCPU-minutes.", "A calculation may also rest on runs that weren't added for it."]}}